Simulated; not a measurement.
{"formula": "Sc4NiCu2Ag", "space_group": "R-3m", "property": "optical response and colour of a metal", "method": {"name": "r²SCAN", "program": "dft", "known_error": "In our tests on 21 metals, its reflectance near 633 nm missed the measured one by 4 percentage points in the median, but by 19 to 28 in copper, TiN and AuAl₂, and in an earlier test by 38 in VN."}, "notes": ["The spectrum is that of independent particles, without local fields or spin–orbit coupling. The free electrons' damping isn't calculated, but taken as 0.1 eV. The transitions between bands are smeared by 0.1 eV, and their lifetimes, which would smooth peaks and dips, are left out.", "A reflectance is a flat surface's at normal incidence, and the colour is that of its mirror reflection in daylight. They and ε are means over polarisations. The film is free-standing and has that mean ε, and the sunlight is AM1.5G. The sphere is far smaller than the wavelength, and a value for a range is a mean over photon energy. The dip is the lowest clear local minimum from 390 to 750 nm, and its place is only rough.", "r²SCAN puts the filled d bands of Cu too high, so any transitions from them begin too low, in a true metal by some tenths of an eV.", "The lowest plasmon is taken as the first energy at which ε₁ rises through zero with an ε₂ under 2, or under 5 if that zero is sharp. The strongest peak of energy loss can lie far higher. Over 8 eV ε₁ often grazes zero, so the plasmon can be many eV wide, and another zero could have counted. Its energy hasn't been tested against measurement."], "structure": {"cell": {"a": 4.614, "c": 22.567}, "sites": [["Sc", "6c", 0, 0, 0.1187], ["Sc", "6c", 0, 0, 0.3698], ["Ni", "3a", 0, 0, 0], ["Cu", "6c", 0, 0, 0.2476], ["Ag", "3b", 0, 0, 0.5]], "relaxed_in": "r²SCAN", "starting_structure": "a calculated one from the Alexandria database"}, "values": {"unscreened_plasma_energy_of_free_electrons_eV": 4.89, "least_unscreened_plasma_energy_over_polarisations_eV": 4.75, "polarisation_of_plasmon_and_onset": "none, as they are those of the mean ε", "lowest_plasmon_eV": 12.46, "interband_onset_eV": null, "reflectance_percent": {"450 nm": 35, "550 nm": 36, "633 nm": 44, "650 nm": 46}, "permittivity_at_633_nm": {"ε1": -2.0, "ε2": 6.9}, "dip_in_reflectance": {"wavelength_nm": 490, "reflectance_percent": 31}, "interband_ε2": {"0.5 eV": 70, "0.75 eV": 20, "1 eV": 9.7, "1.25 eV": 6.5, "1.5 eV": 6.3, "2 eV": 6.6, "3 eV": 8.6, "5 eV": 7.1}, "plasmonic_quality_−ε1/ε2_at_633_nm": 0.29, "colour_CIELAB": {"L*": 67, "a*": 7, "b*": 3, "C*": 8}, "sunlight_absorbed_by_an_opaque_piece_percent": 40, "daylight_through_a_10_nm_film_percent": 51, "width_of_hyperbolic_range_eV": 0.0, "absorption_of_a_small_sphere_in_water_um2_per_um3": {"400 to 700 nm": 25, "700 to 1350 nm": 9.6}, "mean_interband_ε2_from_800_to_2500_nm": 16}, "ground_state": {"method": "r²SCAN", "program": "dft", "energy_above_hull_meV_per_atom": 13, "magnetic_order": "none"}, "notes_on_the_results": {"notes": ["The free electrons' plasma energy is 4.89 eV (5.0 across c and 4.7 along c). The mean ε₁ first rises through zero at 2.20 eV, but with an ε₂ of 7.1 that is too damped to count as a plasmon. The lowest zero that is sharp, or has little loss, is the plasmon at 12.46 eV.", "Up to 8 eV, the mean ε₂ of the transitions between bands has local peaks of 11 at 3.9 eV and 7.8 at 5.2 eV. It is already over 1 at 0.3 eV, the lowest energy that is looked at, so no onset is given. A clear window, in which it stays under 1 just above the plasmon, is looked for only where the plasmon lies under 5 eV.", "Between 0.5 and 5 eV, a small sphere of it in water absorbs with its most prominent peak at 4.44 eV, where its cross-section for each volume is 66 μm² per μm³ and ε is −2.1 + 6.6i for the polarisation that absorbs most. The sphere's plasmon needs ε₁ near −3.5 and a small ε₂.", "From 5.23 eV to 5.39 eV, ε₁ is negative for one polarisation and positive for another, and that is the widest of several such stretches. But to count as hyperbolic it has to be larger in size than ε₂ in both, and no such range is 0.05 eV wide. Within that stretch it comes nearest at 5.27 eV, where ε is 0.18 + 7.8i across c and −0.17 + 7.7i along c."]}, "run_times": {"this_property": ["r²SCAN single point with independent-particle optics (8 atoms, 500 k-points, 127 bands, k·p interpolation between the k-points): 84 s on 4 vCPUs (AMD EPYC)."]}}